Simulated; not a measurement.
{"formula": "Rb3TlO3", "space_group": "P2_1/c", "property": "band gap", "method": {"name": "HSE06, without phonons or spin–orbit coupling, but for the values that name the coupling", "program": "our DFT code", "known_error": "In our tests on 150 semiconductors to which it gave 1 to 4 eV, HSE06 missed the measured gap by 0.3 eV on average, and was up to about 1 eV too narrow in ionic ones."}, "notes": ["The change that spin–orbit coupling makes to the gap is from HSE06 made self-consistent with it.", "Coordinates of k are in the reciprocal axes of the conventional cell."], "values": {"band_gap_eV": 2.84, "gap_type": "indirect, but nearly direct", "valence_top_at": "zone-boundary point k = (0.5, 0, 0)", "conduction_bottom_at": "Γ", "least_direct_gap_eV": 2.86, "least_direct_gap_at": "Γ", "band_gap_with_spin_orbit_eV": 2.85, "least_direct_gap_with_spin_orbit_eV": 2.87}, "structure": {"cell": {"a": 7.831, "b": 7.143, "c": 11.49, "beta": 93.61}, "sites": [["Rb", "4e", 0.0574, 0.1306, 0.1552], ["Rb", "4e", 0.3594, 0.1826, 0.9252], ["Rb", "4e", 0.3685, 0.7009, 0.8095], ["Tl", "4e", 0.1658, 0.5937, 0.0698], ["O", "4e", 0.1083, 0.0374, 0.3947], ["O", "4e", 0.2591, 0.6336, 0.5373], ["O", "4e", 0.3089, 0.0682, 0.6956]], "relaxed_in": "r²SCAN", "starting_structure": "a calculated one from the Materials Project"}, "ground_state": {"method": "r²SCAN", "program": "our DFT code", "energy_above_hull_meV_per_atom": 0, "band_gap_eV": 1.95, "band_gap_with_spin_orbit_eV": 1.95, "magnetic_order": "none"}, "notes_on_the_results": {"notes": ["The remaining notes are on the crystal's structure and ground state.", "An estimate puts this formula's other structure higher. It rests on a stored DFT result in ABINIT's r²SCAN, shifted by a fit to the scale of our DFT code's r²SCAN. Only the shift depends on a structure that a learned potential relaxed."]}, "run_times": {"this_property": ["Our DFT code, HSE06 single point with band energies (28 atoms, 18 k-points, bands at 7 k-points): 55 s on 32 vCPUs (AMD EPYC).", "Our DFT code, HSE06 single point with band energies (28 atoms, 8 k-points, bands at 1 k-point): 41 s on 16 vCPUs (AMD EPYC).", "Our DFT code, HSE06+SOC single point with band energies (28 atoms, 8 k-points, bands at 1 k-point): 2.7 min on 32 vCPUs (AMD EPYC).", "Together these used 2.1 vCPU-hours."]}}